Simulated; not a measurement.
{"formula": "Rb3Cr(O2)4", "space_group": "I-42m", "property": "relaxed structure and formation energy", "method": {"name": "r²SCAN", "program": "dft", "known_error": "On oxides and halides in our tests, it missed measured formation enthalpies by 0.07 eV per atom and volumes by 1% on average. Its competing phases and elements may have used any of our builds. Put on one zero, their energies agreed within 0.13 meV per atom in nine of ten, but about one magnetic run in fifty ended in another state."}, "notes": ["A learned potential took the relaxation's first steps, and DFT finished it. No distortion of lower symmetry was looked for, except any that an order of spins or orbitals brings, so the crystal may be unstable against one.", "The hull is built from a list of measured and predicted phases of these elements, in the same method. Most of those were relaxed by a learned potential and then loosely by DFT, which in a few left the potential's cell as it was.", "In our tests the cohesive energies of 22 transition metals missed by 0.4 eV per atom on average, and a compound carries its elements' errors in proportion.", "A label such as Rb1 counts that element's sites, in the structure's order.", "The formation energy is relative to bcc Rb, antiferromagnetic bcc Cr and O₂ molecules.", "Our list of phases has no other structure of this formula, so none was compared.", "r²SCAN can choose the wrong magnetic order, or give one to a crystal that really has none."], "caution": "Some of these results are doubtful; see the notes after them.", "structure": {"cell": {"a": 6.979, "c": 7.793}, "sites": [["Rb", "2a", 0, 0, 0], ["Rb", "4d", 0, 0.5, 0.25], ["Cr", "2b", 0, 0, 0.5], ["O", "8i", 0.1288, 0.1288, 0.3245], ["O", "8i", 0.1976, 0.1976, 0.4862]], "relaxed_in": "r²SCAN", "before_relaxation": {"source": "a calculated one from the Materials Cloud three-dimensional crystals database, as copied in the data set Massive Atomic Diversity", "space_group": "I-42m", "cell": {"a": 6.943, "c": 7.777}, "sites": [["Rb", "2a", 0, 0, 0], ["Rb", "4d", 0, 0.5, 0.25], ["Cr", "2b", 0, 0, 0.5], ["O", "8i", 0.129, 0.129, 0.3235], ["O", "8i", 0.1981, 0.1981, 0.4854]]}}, "values": {"formation_energy_eV_per_atom": -1.261, "energy_above_hull_meV_per_atom": 231, "cohesive_energy_eV_per_atom": 3.63, "band_gap_eV": 2.53, "gap_is_direct": false, "least_direct_gap_eV": 2.56, "density_g_per_cm3": 3.82, "volume_Å3_per_atom": 15.81, "magnetic_order": "ferromagnetic", "kind_of_order_is_decided_in_this_method": false, "net_moment_μB_per_formula_unit": 1.0, "dimensions_of_bonding": 3, "is_polar": false, "nearest_neighbours_Å": {"O–O": 1.43, "Cr–O": 1.87, "Rb–O": 2.8}, "neighbours": {"Rb1": "8 O (4 at 2.83 and 4 at 2.99 Å)", "Rb2": "12 O (4 at 2.80, 4 at 3.12 and 4 at 3.25 Å)", "Cr": "8 O (4 at 1.87 and 4 at 1.95 Å)", "O1": "1 O at 1.43 Å, 1 Cr at 1.87 Å (O–O–Cr 71°) and 3 Rb (2 at 2.80 and 1 at 2.83 Å)", "O2": "1 O at 1.43 Å, 1 Cr at 1.95 Å (O–O–Cr 65°) and 5 Rb (1 at 2.99, 2 at 3.12 and 2 at 3.25 Å)"}, "shortest_distances_of_other_pairs_Å": {"Rb–Rb": 3.9, "Rb–Cr": 3.9}, "lowest_mixture_of_other_formulas": [{"formula": "Rb2CrO4", "space_group": "Pnma", "share_of_atoms": 0.583, "formation_energy_eV_per_atom": -2.148, "structure_is_from": "the Materials Project"}, {"formula": "RbO2", "space_group": "Immm", "share_of_atoms": 0.25, "formation_energy_eV_per_atom": -0.936, "structure_is_by_analogy": true}, {"formula": "O2", "space_group": "C2/m", "share_of_atoms": 0.167, "formation_energy_eV_per_atom": -0.028, "structure_is_from": "the Materials Project"}], "energy_above_that_mixture_meV_per_atom": 231}, "notes_on_the_results": {"notes": ["Another state ties with parallel spins, which are shown by convention.", "The lowest orders that were compared lie within 1 meV per magnetic atom of each other, so in this method the crystal would order only below about 10 K, if at all, unless other pairs of spins couple more strongly.", "The magnetic order is undecided, since the lowest states are too close to rank with confidence.", "The gap depends on the order: in r²SCAN and on the same k-points, another state, with opposed spins and no net moment, has a gap that is 0.06 eV wider.", "The band gap runs from the top of the valence bands at the zone-boundary point k = (0.5, 0.5, 0) in the majority spin to the bottom of the conduction bands at the zone-boundary point k = (0, 0, 1) in the other. The least direct gap within one spin lies at the zone-boundary point k = (0.5, 0.5, 0). Here k is in the reciprocal axes of the conventional cell.", "Without a U, the gap in r²SCAN of a compound with moments on an open d shell can be several times too narrow."]}, "run_times": {"relaxation_and_ground_state": ["r²SCAN single point, 2 runs (12 atoms, spin-polarised): 12 s (75 k-points) and 16 s (192 k-points) on 4 vCPUs.", "r²SCAN relaxation (12 atoms, 75 k-points, spin-polarised, 7 steps): 47 s on 4 vCPUs (Intel Xeon Platinum 8259CL).", "r²SCAN single point, 5 runs (light settings): from 7 s (12 atoms, 75 k-points) to 19 s (24 atoms, 32 k-points, spin-polarised) on 4 vCPUs (AMD EPYC), summing to 69 s.", "r²SCAN single point, 2 runs (24 atoms, spin-polarised): 10 s (32 k-points, light settings) and 16 s (96 k-points) on 16 vCPUs (AMD EPYC).", "r²SCAN single point with band energies, 3 runs (12 atoms, 192 k-points, spin-polarised): from 9 s (bands at 30 k-points) to 13 s (bands at 59 k-points) on 16 vCPUs (AMD EPYC), summing to 33 s.", "Together these used 25 vCPU-minutes."]}}